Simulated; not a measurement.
{"formula": "AuSb2", "space_group": "Pa-3", "property": "phonon spectrum", "method": {"name": "harmonic phonons by finite displacements in r²SCAN", "program": "The DFT code for the forces and phonopy 4.13 for the interpolation, with our own scripts for the force constants and sums", "known_error": "In our tests on crystals that r²SCAN makes metals without moments, the entropy at 298 K was typically 2% from the measured one and at worst 13% too low (13 crystals), the highest optical frequency at Γ, without any longitudinal shift, typically 4% and at worst 14% (14), and the zone's boundary wasn't tested."}, "notes": ["The force constants are from frozen waves at 4 distinct wavevectors, on a superlattice that is at least 13 Å across.", "The electrons are smeared by 0.15 eV, which weakens any anomaly that comes from the Fermi surface.", "The sums over the modes are given whether or not the crystal survives to each temperature, and leave out anharmonicity, thermal expansion and the electrons' part.", "The k-points can move a metal's low modes far: in our tests a denser mesh raised one by half in one metal, and made a large imaginary one real in another.", "An instability that the Fermi surface causes between the calculated wavevectors could be missed, as could a weak one to a uniform strain.", "The Debye temperature is that of a Debye spectrum with the same mean frequency, and can lie far from the usual one, which rests on the sound waves.", "The dispersion's lines are in the reciprocal axes of the conventional cell, and run from Γ up to the wave that doubles the primitive cell. A point with * is interpolated, which is least sure for the lowest branches, and can make a real mode imaginary.", "The values leave out spin–orbit coupling."], "structure": {"cell": {"a": 6.734}, "sites": [["Au", "4a", 0, 0, 0], ["Sb", "8c", 0.3764, 0.3764, 0.3764]], "relaxed_in": "r²SCAN", "starting_structure": "a measured one from the Crystallography Open Database"}, "values": {"has_imaginary_modes": false, "highest_frequency_cm-1": 162, "optical_frequencies_at_gamma_cm-1": [47, 47, 47, 52, 58, 58, 68, 68, 68, 104, 110, 110, 110, 111, 111, 115, 115, 115, 139, 139, 139, 145, 145, 145, 149, 149, 153, 153, 153, 153, 159, 159, 159], "frequencies_at_zone_boundary_cm-1": {"X": [31, 31, 35, 35, 54, 54, 62, 62, 68, 68, 69, 69, 84, 84, 88, 88, 114, 114, 122, 122, 137, 137, 138, 138, 140, 140, 146, 146, 148, 148, 149, 149, 157, 157, 161, 161], "M": [46, 46, 46, 46, 57, 57, 57, 57, 71, 71, 71, 71, 84, 84, 84, 84, 115, 115, 115, 115, 134, 134, 134, 134, 145, 145, 145, 145, 149, 149, 149, 149, 160, 160, 160, 160], "R": [57, 57, 57, 57, 62, 62, 62, 62, 65, 65, 65, 65, 95, 95, 95, 95, 103, 103, 103, 103, 134, 134, 134, 134, 143, 143, 143, 143, 151, 151, 151, 151, 162, 162, 162, 162]}, "dispersion_cm-1": {"(ζ, 0, 0)": {"ζ = 0": [0, 0, 0, 47, 47, 47, 52, 58, 58, 68, 68, 68, 104, 110, 110, 110, 111, 111, 115, 115, 115, 139, 139, 139, 145, 145, 145, 149, 149, 153, 153, 153, 153, 159, 159, 159], "ζ = 1/4*": [17, 18, 41, 43, 48, 49, 56, 58, 61, 64, 67, 68, 93, 95, 96, 104, 112, 115, 118, 122, 126, 138, 139, 139, 142, 144, 145, 147, 149, 150, 151, 152, 155, 159, 160, 160], "ζ = 1/2": [31, 31, 35, 35, 54, 54, 62, 62, 68, 68, 69, 69, 84, 84, 88, 88, 114, 114, 122, 122, 137, 137, 138, 138, 140, 140, 146, 146, 148, 148, 149, 149, 157, 157, 161, 161]}, "(ζ, ζ, 0)": {"ζ = 0": [0, 0, 0, 47, 47, 47, 52, 58, 58, 68, 68, 68, 104, 110, 110, 110, 111, 111, 115, 115, 115, 139, 139, 139, 145, 145, 145, 149, 149, 153, 153, 153, 153, 159, 159, 159], "ζ = 1/4*": [24, 31, 44, 50, 52, 55, 55, 56, 61, 62, 66, 70, 87, 89, 94, 97, 112, 115, 121, 122, 127, 136, 138, 140, 140, 145, 145, 147, 149, 149, 150, 151, 156, 159, 160, 160], "ζ = 1/2": [46, 46, 46, 46, 57, 57, 57, 57, 71, 71, 71, 71, 84, 84, 84, 84, 115, 115, 115, 115, 134, 134, 134, 134, 145, 145, 145, 145, 149, 149, 149, 149, 160, 160, 160, 160]}, "(ζ, ζ, ζ)": {"ζ = 0": [0, 0, 0, 47, 47, 47, 52, 58, 58, 68, 68, 68, 104, 110, 110, 110, 111, 111, 115, 115, 115, 139, 139, 139, 145, 145, 145, 149, 149, 153, 153, 153, 153, 159, 159, 159], "ζ = 1/4*": [36, 36, 50, 51, 51, 58, 58, 58, 59, 67, 69, 69, 86, 87, 87, 100, 109, 109, 123, 123, 126, 135, 135, 141, 143, 143, 145, 147, 148, 148, 151, 151, 157, 160, 160, 160], "ζ = 1/2": [57, 57, 57, 57, 62, 62, 62, 62, 65, 65, 65, 65, 95, 95, 95, 95, 103, 103, 103, 103, 134, 134, 134, 134, 143, 143, 143, 143, 151, 151, 151, 151, 162, 162, 162, 162]}}, "density_of_states": {"bin_width_cm-1": 10, "percent_of_modes": [0, 0, 1, 3, 6, 12, 8, 4, 7, 3, 2, 7, 5, 9, 18, 10, 5]}, "mean_frequency_cm-1": 106, "mean_frequency_by_element_cm-1": {"Au": 89, "Sb": 115}, "debye_temperature_of_the_mean_frequency_K": 204, "widest_gap_cm-1": 0, "zero_point_energy_meV_per_atom": 19.8, "vibrational_free_energy_meV_per_atom": {"50 K": 18, "100 K": 11, "200 K": -18, "298 K": -58, "600 K": -227, "1000 K": -511}, "vibrational_entropy_J_per_K_mol_atoms": {"50 K": 7.8, "100 K": 19.4, "200 K": 34.8, "298 K": 44.4, "600 K": 61.6, "1000 K": 74.3}, "isochoric_heat_capacity_J_per_K_mol_atoms": {"50 K": 12.6, "100 K": 20.2, "200 K": 23.6, "298 K": 24.3, "600 K": 24.8, "1000 K": 24.9}, "isochoric_specific_heat_at_298_K_J_per_g_K": 0.166, "mean_on_site_force_constant_N_per_m": {"Au": 109, "Sb": 107}, "rms_displacement_along_one_axis_at_298_K_Å": {"Au": 0.097, "Sb": 0.1}, "rms_displacement_along_one_axis_at_0_K_Å": {"Au": 0.035, "Sb": 0.039}}, "measured": ["The measured heat capacity is 25.34 J/(K·mol of atoms), at 298.15 K, by adiabatic calorimetry (Tyurin et al., Inorganic Materials, 2020).", "The measured standard entropy is 44.47 J/(K·mol of atoms), at 298.15 K, by adiabatic calorimetry (Tyurin et al., Inorganic Materials, 2020).", "A measured heat capacity is at constant pressure, and so tends to lie above one at constant volume. It also includes any share of the spins and of the conduction electrons.", "A measured entropy includes any share of the spins and of the conduction electrons, and what expansion adds, which a value at a fixed volume leaves out.", "Measured: Debye temperature 152 K (from 197Au recoil-free fraction, Mössbauer recoil-free fraction).", "Measured: heat capacity 76.02 J/(mol K) (298.15 K, adiabatic calorimetry).", "Measured: heat capacity 79.5 J/(mol K) (298 K).", "Measured: heat capacity 18.5 cal/(mol K) (298 K).", "Measured: standard entropy 119.2 J/(mol K) (298 K).", "Measured: standard entropy 119.3 J/(mol K) (298 K).", "Measured: standard entropy 133.4 J/(mol K) (298.15 K, adiabatic calorimetry)."], "ground_state": {"method": "r²SCAN", "program": "dft", "energy_above_hull_meV_per_atom": 0, "magnetic_order": "none"}, "notes_on_the_results": {"notes": ["The zone's boundary is listed only where a wave doubles the cell. The softest mode there has 62% of its kinetic energy on Sb and 38% on Au, and moves the atoms mostly across the wavevector. Sb moves furthest.", "The spectrum has no gap wider than 6 cm⁻¹."]}, "run_times": {"this_property": ["r²SCAN single point (12 atoms, 432 k-points): 27 s on 4 vCPUs (AMD EPYC).", "r²SCAN single point, 16 runs: from 52 s (12 atoms, 432 k-points) to 2.5 min (24 atoms, 216 k-points) on 16 vCPUs (AMD EPYC), summing to 30 min.", "phonopy, phonon spectrum and thermal properties from given force constants (12 atoms): 2 s on 4 vCPUs (AMD EPYC).", "phonopy, phonon density of states from given force constants (12 atoms): 1 s on 4 vCPUs (AMD EPYC).", "phonopy, phonon dispersion from given force constants (12 atoms): 1 s on 4 vCPUs (AMD EPYC).", "Together these used 8.1 vCPU-hours."]}}